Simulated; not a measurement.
{"molecule": "SbH2(NH2)", "what": "How amidodihydridoantimony ionises, takes up an electron and breaks into ions, in the gas", "formula": "H4NSb", "ligands": {"NH2": "amido"}, "about": "Each species is calculated as one molecule in vacuum, in its lowest form found. Molecules are chosen to fill series, and some have never been made.", "series": ["The ions of MH2(NH2), in the gas", "The ions of SbH2X, in the gas", "The ions of SbH₃₋ₙ(NH2)ₙ, in the gas", "Ions by the loss of H from MH2(NH2), in the gas", "Ions by the loss of H from SbH2X, in the gas", "Ions by the loss of NH2 from MH2(NH2), in the gas", "Ions by the loss of X from SbH2X, in the gas"], "method": {"program": "PySCF 2.15.1, with density fitting. Our own code converges most of its orbitals, by direct minimisation, moves the atoms, and does some of its sums in a faster order.", "structures": "Relaxed in ωB97X-D3(BJ) and def2-TZVP (def2-SVP on C and H past 12 atoms), with core potentials beyond Kr, and with diffuse s and p functions for an anion. Differences of its forces gave the harmonic vibrations. Hirshfeld's charges and spins rest on spherical, spin-restricted Hartree–Fock atoms in their ground configurations, with fractional fillings.", "search": "A neutral's shapes, conformers and spins were searched with the learned potential OrbMol-v2, and then with DFT. Each ion was relaxed in its likely spins, first in def2-SVP, from the neutral's structure, from forms that the potential proposed and, with up to 8 atoms, from stretched and bent ones. It's the lowest form that any start reached, even if its bonds changed. Other isomers weren't searched for, and may lie lower.", "energies": "Differences of single points on those structures, with all electrons and scalar relativity (X2C), in x2c-TZVPPall with diffuse s, p and d functions (on H, x2c-TZVPall with a diffuse s). Each electronic state is the lowest found in ωB97X-D3(BJ), and the other methods start from it. Open shells are unrestricted, and so is a singlet where that was found to lower it. The main method is ωB97M-V, whose VV10 term is added after convergence, and B2GP-PLYP is a double hybrid. Each species has the spin that is lowest in ωB97M-V, unless all three other functionals put another lower. PBE0, and r²SCAN more so, tend to spread a hole or an extra electron too widely, which makes such ions too stable. An anion counts only if it holds its electron, in ωB97M-V and at its own structure, since the energy of one that doesn't depends on the basis.", "CCSD(T)": "On BHandHLYP's determinant of the same state, in x2c-QZVPPall with diffuse s to f functions (on H, x2c-TZVPPall with diffuse s and p). The empty orbitals are cut to the natural ones with fillings over about 10⁻⁴, and MP2 adds the rest. The valence is correlated, with the outer core of groups 1 to 12 and the filled d shell of groups 13 and 14. It isn't extrapolated to a complete basis.", "shared_terms": "Every method's value includes the same spin–orbit shift, from two-component X2C with Boettger's screening, in a split-valence basis, with 30% exact and 70% non-collinear Slater exchange, whose spin part is scaled where a transition metal's spin would otherwise change. In tests that scaling itself lowered a state by up to 0.14 eV (2% of an ionisation energy), and which states had it isn't recorded. The shift can also miss much of a degenerate level's lowering, which matters most in small radicals of heavy metals. Adiabatic values and thresholds are for 0 K, with the same unscaled zero-point energies. Vertical ones have none. An affinity is positive where the anion lies below the neutral.", "neutrals_whose_search_was_refined_in_PBE0-D3(BJ)_in_dft": ["SbH2(NH2)", "SbH2", "NH2"]}, "checks_against_measurements": ["On 58 measured vertical ionisation energies of main-group molecules (all closed-shell, and mostly halides, hydrides and organics), ωB97M-V is off by a mean of 0.14 eV (1.3%), which passes the limit of 3% that was set beforehand, as do its trends. It had no case like this one, so this counts as unchecked.", "On 34 measured adiabatic ionisation energies of main-group molecules (mostly small hydrides, halides and alkyls, and none of Ga, In, Sn or Zn), ωB97M-V is off by a mean of 0.16 eV (1.6%), which passes the limit of 3% that was set beforehand, as do its trends. It had no case like this one, so this counts as unchecked.", "On 16 measured thresholds of dissociative ionisation (of halomethanes, three hydrides and three carbonyls), ωB97M-V is off by a mean of 0.25 eV (2.1%), which passes the limit of 3% that was set beforehand, as do its trends. It had no case like this one, so this counts as unchecked.", "Vertical affinities and the other thresholds have no check of their own."], "check_of_the_search": "120 of these molecules, of up to 25 atoms, were drawn at random and calculated again from other starts, with twice the search. Of 63 main-group ones, 59 kept their ionisation energies and adiabatic affinity within 0.05 eV (about 0.5% of an ionisation energy), and in 1 a value changed by over 0.2 eV or only one search found the ion. Of 57 with a transition metal, 54 kept their ionisation energies and adiabatic affinity within 0.05 eV (about 0.5% of an ionisation energy), and in none a value changed by over 0.2 eV or only one search found the ion.", "check_in_a_second_code": "Psi4 1.11 repeated ωB97M-V's single points for 56 small molecules drawn at random, from its own first guess and with no search for the electronic state. Of 99 adiabatic ionisation energies and affinities, 88 agree within 0.02 eV (about 0.2% of an ionisation energy, or 1% of an affinity), and 9 differ by over 0.1 eV. In 8 of those Psi4's total energies are the higher, as they would be if it stopped in a higher state. The median difference is 0.3 meV. ", "ionisation": {"vertical_ionisation_energy": {"eV": {"ωB97M-V": 9.57, "PBE0-D3(BJ)": 9.42, "r²SCAN-D4": 9.34, "B2GP-PLYP-D3(BJ)": 9.53, "CCSD(T)": 9.69}, "agreement": "They agree on its sign, and span 0.35 eV (4% of ωB97M-V's).", "of_which_eV": {"spin–orbit": -0.03}}, "adiabatic_ionisation_energy": {"eV": {"ωB97M-V": 8.56, "PBE0-D3(BJ)": 8.45, "r²SCAN-D4": 8.39, "B2GP-PLYP-D3(BJ)": 8.51, "CCSD(T)": 8.59}, "agreement": "They agree on its sign, and span 0.20 eV (2% of ωB97M-V's).", "of_which_eV": {"zero-point": -0.01, "spin–orbit": 0.0}}, "the_ion's_relaxation_from_the_neutral's_structure_in_ωB97M-V_eV": -1.03, "the_orbital_that_is_emptied_in_ωB97M-V": {"percent_on": {"Sb 5p": 54, "N 2p": 19, "Sb 5s": 15, "H 1s": 10}, "rms_radius_Å": 1.8, "without_that_electron_it_is_a": "doublet"}}, "attachment": {"notes": ["At the neutral's structure, SbH2(NH2)⁻ isn't bound in these calculations, so no vertical affinity is given.", "No form of SbH2(NH2)⁻ was found that holds its electron and lies less than 1 eV above SbH2(NH2), in ωB97X-D3(BJ) and without zero-point energy."]}, "breaking": {"a_threshold_is": "The least energy that an electron has to bring, for two parts at rest in their lowest forms. An ion can appear later than that, since no barrier or rate of breaking is calculated, and attachment happens only at the molecule's resonances, which aren't calculated either. A negative threshold means that the step gives out energy. To break a bond into neutrals or an ion pair, an electron usually has to excite the molecule first, which can take several eV more than the energy given. Only the breaks that are listed were calculated, and another, such as one within a ligand or the loss of H2 or HX, may need less.", "breaks": [{"parts": [{"species": "SbH(NH2)", "name": "amidohydridoantimony", "spins": {"SbH(NH2)": "doublet", "SbH(NH2)⁺": "singlet", "SbH(NH2)⁻": "singlet"}, "in_ωB97M-V_eV": {"adiabatic ionisation energy": 7.25, "adiabatic electron affinity": 1.04}}, {"species": "H", "name": "hydrogen atom", "spins": {"H": "doublet", "H⁺": "singlet", "H⁻": "singlet"}, "in_ωB97M-V_eV": {"adiabatic ionisation energy": 13.45, "adiabatic electron affinity": 0.76}}], "thresholds": [{"bond dissociation energy at 0 K": "SbH2(NH2) → SbH(NH2) + H", "eV": {"ωB97M-V": 2.67, "PBE0-D3(BJ)": 2.59, "r²SCAN-D4": 2.6, "B2GP-PLYP-D3(BJ)": 2.6, "CCSD(T)": 2.7}, "agreement": "They agree on its sign, and span 0.11 eV (4% of ωB97M-V's).", "of_which_eV": {"zero-point": -0.23, "spin–orbit": -0.01}}, {"dissociative ionisation": "e⁻ + SbH2(NH2) → SbH(NH2)⁺ + H + 2 e⁻", "eV": {"ωB97M-V": 9.93, "PBE0-D3(BJ)": 9.88, "r²SCAN-D4": 9.93, "B2GP-PLYP-D3(BJ)": 9.78, "CCSD(T)": 9.89}, "agreement": "They agree on its sign, and span 0.15 eV (2% of ωB97M-V's).", "of_which_eV": {"zero-point": -0.18, "spin–orbit": -0.01}, "dissociation_energy_of_SbH2(NH2)⁺_into_these_in_ωB97M-V_eV": 1.37}, {"dissociative ionisation": "e⁻ + SbH2(NH2) → SbH(NH2) + H⁺ + 2 e⁻", "eV": {"ωB97M-V": 16.12, "PBE0-D3(BJ)": 16.23, "r²SCAN-D4": 16.2, "B2GP-PLYP-D3(BJ)": 16.18, "CCSD(T)": 16.3}, "agreement": "They agree on its sign, and span 0.18 eV (1% of ωB97M-V's).", "of_which_eV": {"zero-point": -0.23, "spin–orbit": -0.01}, "dissociation_energy_of_SbH2(NH2)⁺_into_these_in_ωB97M-V_eV": 7.57}, {"dissociative attachment": "e⁻ + SbH2(NH2) → SbH(NH2)⁻ + H", "eV": {"ωB97M-V": 1.64, "PBE0-D3(BJ)": 1.61, "r²SCAN-D4": 1.65, "B2GP-PLYP-D3(BJ)": 1.63, "CCSD(T)": 1.62}, "agreement": "They agree on its sign, and span 0.04 eV (2% of ωB97M-V's).", "of_which_eV": {"zero-point": -0.24, "spin–orbit": -0.01}}, {"dissociative attachment": "e⁻ + SbH2(NH2) → SbH(NH2) + H⁻", "eV": {"ωB97M-V": 1.91, "PBE0-D3(BJ)": 2.01, "r²SCAN-D4": 1.92, "B2GP-PLYP-D3(BJ)": 2.09, "CCSD(T)": 1.98}, "agreement": "They agree on its sign, and span 0.18 eV (9% of ωB97M-V's).", "of_which_eV": {"zero-point": -0.23, "spin–orbit": -0.01}}, {"ion pair": "e⁻ + SbH2(NH2) → SbH(NH2)⁺ + H⁻ + e⁻", "eV": {"ωB97M-V": 9.16, "PBE0-D3(BJ)": 9.3, "r²SCAN-D4": 9.25, "B2GP-PLYP-D3(BJ)": 9.27, "CCSD(T)": 9.16}, "agreement": "They agree on its sign, and span 0.14 eV (2% of ωB97M-V's).", "of_which_eV": {"zero-point": -0.18, "spin–orbit": -0.01}}]}, {"parts": [{"species": "SbH2", "name": "antimony dihydride", "spins": {"SbH2": "doublet", "SbH2⁺": "singlet", "SbH2⁻": "singlet"}, "in_ωB97M-V_eV": {"adiabatic ionisation energy": 8.63, "adiabatic electron affinity": 1.32}}, {"species": "NH2", "name": "amino radical", "spins": {"NH2": "doublet", "NH2⁺": "triplet", "NH2⁻": "singlet"}, "in_ωB97M-V_eV": {"adiabatic ionisation energy": 11.11, "adiabatic electron affinity": 0.67}}], "thresholds": [{"bond dissociation energy at 0 K": "SbH2(NH2) → SbH2 + NH2", "eV": {"ωB97M-V": 2.53, "PBE0-D3(BJ)": 2.48, "r²SCAN-D4": 2.36, "B2GP-PLYP-D3(BJ)": 2.51, "CCSD(T)": 2.55}, "agreement": "They agree on its sign, and span 0.19 eV (8% of ωB97M-V's).", "of_which_eV": {"zero-point": -0.25, "spin–orbit": -0.01}}, {"dissociative ionisation": "e⁻ + SbH2(NH2) → SbH2⁺ + NH2 + 2 e⁻", "eV": {"ωB97M-V": 11.17, "PBE0-D3(BJ)": 11.21, "r²SCAN-D4": 11.24, "B2GP-PLYP-D3(BJ)": 11.12, "CCSD(T)": 11.14}, "agreement": "They agree on its sign, and span 0.12 eV (1% of ωB97M-V's).", "of_which_eV": {"zero-point": -0.24, "spin–orbit": -0.04}, "dissociation_energy_of_SbH2(NH2)⁺_into_these_in_ωB97M-V_eV": 2.61}, {"dissociative ionisation": "e⁻ + SbH2(NH2) → SbH2 + NH2⁺ + 2 e⁻", "eV": {"ωB97M-V": 13.64, "PBE0-D3(BJ)": 13.57, "r²SCAN-D4": 13.45, "B2GP-PLYP-D3(BJ)": 13.59, "CCSD(T)": 13.67}, "agreement": "They agree on its sign, and span 0.22 eV (2% of ωB97M-V's).", "of_which_eV": {"zero-point": -0.31, "spin–orbit": -0.01}, "dissociation_energy_of_SbH2(NH2)⁺_into_these_in_ωB97M-V_eV": 5.08}, {"dissociative attachment": "e⁻ + SbH2(NH2) → SbH2⁻ + NH2", "eV": {"ωB97M-V": 1.22, "PBE0-D3(BJ)": 1.18, "r²SCAN-D4": 1.09, "B2GP-PLYP-D3(BJ)": 1.27, "CCSD(T)": 1.22}, "agreement": "They agree on its sign, and span 0.18 eV (15% of ωB97M-V's).", "of_which_eV": {"zero-point": -0.27, "spin–orbit": -0.01}}, {"dissociative attachment": "e⁻ + SbH2(NH2) → SbH2 + NH2⁻", "eV": {"ωB97M-V": 1.86, "PBE0-D3(BJ)": 1.94, "r²SCAN-D4": 1.83, "B2GP-PLYP-D3(BJ)": 1.87, "CCSD(T)": 1.82}, "agreement": "They agree on its sign, and span 0.12 eV (6% of ωB97M-V's).", "of_which_eV": {"zero-point": -0.26, "spin–orbit": -0.01}}, {"ion pair": "e⁻ + SbH2(NH2) → SbH2⁺ + NH2⁻ + e⁻", "eV": {"ωB97M-V": 10.5, "PBE0-D3(BJ)": 10.67, "r²SCAN-D4": 10.71, "B2GP-PLYP-D3(BJ)": 10.48, "CCSD(T)": 10.42}, "agreement": "They agree on its sign, and span 0.29 eV (3% of ωB97M-V's).", "of_which_eV": {"zero-point": -0.25, "spin–orbit": -0.04}}]}], "notes": ["In ωB97M-V the lowest dissociative ionisation here is e⁻ + SbH2(NH2) → SbH(NH2)⁺ + H + 2 e⁻, at 9.93 eV. It's the lowest in the other methods too.", "In ωB97M-V the lowest dissociative attachment here is e⁻ + SbH2(NH2) → SbH2⁻ + NH2, at 1.22 eV. It's the lowest in the other methods too."]}, "structures": [{"species": "SbH2(NH2)", "spin": "singlet", "in_ωB97X-D3(BJ)": {"parts": [{"part": "Sb", "count": 1, "Hirshfeld_charge_e": 0.27}, {"part": "H", "count": 1, "distances_Å": {"Sb–H": 1.714}, "Hirshfeld_charge_e": -0.07}, {"part": "H", "count": 1, "distances_Å": {"Sb–H": 1.702}, "Hirshfeld_charge_e": -0.06}, {"part": "NH2", "count": 1, "distances_Å": {"Sb–N": 2.027}, "Hirshfeld_charge_e": -0.14}], "angles_degrees": {"H–Sb–H": [91], "H–Sb–N": [94, 99]}, "zero_point_energy_eV": 1.076, "harmonic_wavenumbers_cm⁻¹": "244 526 632 661 698 880 934 1588 1954 2008 3568 3662", "atoms_Å": "Sb 0.000 0.000 0.000; H -0.956 -1.294 -0.593; H -1.127 0.297 1.241; N -0.695 1.492 -1.183; H -1.651 1.384 -1.494; H -0.108 1.647 -1.991"}}, {"species": "SbH2(NH2)⁺", "spin": "doublet", "⟨S²⟩_in_ωB97M-V": 0.76, "starts_relaxed": {"by the learned potential": 22, "by DFT": 7}, "in_ωB97X-D3(BJ)": {"parts": [{"part": "Sb", "count": 1, "Hirshfeld_charge_e": 0.72, "Hirshfeld_spin": 0.47}, {"part": "H", "count": 2, "distances_Å": {"Sb–H": 1.682}, "Hirshfeld_charge_e": 0.05, "Hirshfeld_spin": 0.07}, {"part": "NH2", "count": 1, "distances_Å": {"Sb–N": 1.966}, "Hirshfeld_charge_e": 0.19, "Hirshfeld_spin": 0.38}], "angles_degrees": {"H–Sb–H": [107], "H–Sb–N": [101]}, "zero_point_energy_eV": 1.067, "harmonic_wavenumbers_cm⁻¹": "356 484 566 574 707 777 864 1579 2054 2090 3530 3634", "atoms_Å": "Sb 0.000 0.000 0.000; H -0.181 -1.423 -0.879; H -1.386 0.163 0.939; N -0.348 1.339 -1.397; H -0.589 2.291 -1.139; H 0.164 1.302 -2.273"}}], "run_times": ["ωB97X-D3(BJ) relaxations of a neutral species, with its vibrations, and its single points in four functionals and with spin–orbit coupling, and its ions at that structure, its Hartree–Fock orbitals and its dipole in small fields, in PySCF, 5 runs (1 to 6 atoms): 6 to 251 s each on 4 vCPUs (AMD EPYC, Intel Xeon).", "CCSD(T) in a quadruple-zeta basis, in PySCF, 14 runs (1 to 6 atoms): 4 to 74 s each on 4 vCPUs (AMD EPYC).", "search over the ions' shapes, conformers and spins, with the learned potential OrbMol-v2, 4 runs (3 to 6 atoms): 13 to 33 s each on 4 vCPUs (AMD EPYC).", "ωB97X-D3(BJ) relaxations of a cation, with its vibrations, and its single points in four functionals and with spin–orbit coupling, in PySCF, 5 runs (1 to 6 atoms): 4 to 267 s each on 4 vCPUs (AMD EPYC).", "ωB97X-D3(BJ) relaxations of an anion, in PySCF (6 atoms): 239 s on 4 vCPUs (AMD EPYC).", "search over shapes, conformers and spins, with the learned potential OrbMol-v2 (5 atoms): 17 s on 4 vCPUs (AMD EPYC).", "ωB97X-D3(BJ) relaxations of an anion, with its vibrations, and its single points in four functionals and with spin–orbit coupling, in PySCF, 4 runs (1 to 5 atoms): 4 to 244 s each on 4 vCPUs (AMD EPYC)."]}